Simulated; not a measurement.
{"material": "Au(001) on PtCoO₂(11−20) (delafossite structure)", "family": "metal films on metallic oxides", "design": {"metal": "Au(001)", "substrate": "PtCoO2(11-20)"}, "interface": "Au(001) on PtCoO₂(11−20) (delafossite structure)", "metal_structure": "fcc", "model": "A clean film on a clean face, at 0 K. It is strained to a common cell with at least six of its atoms to a layer, and never to a smaller one or a multiple of that, even where the two lattices match, so it usually meets the face at many different sites. The work of adhesion is the work to part them, or twice the metal's surface energy if that is less. The contact angle follows from it by the Young–Dupré equation.", "method": "r²SCAN+rVV10 with PAW at 450 eV, in the DFT code. The learned potential PET-MAD searched for the face's reconstruction and the film's placing, and DFT relaxed the lowest that it found, with the ceramic's lower half held and the film's outer layers rigid. There is no dipole correction. Each material's crystal and surface energy, and an insulator's band edges, were calculated once beforehand, and aren't among this design's timed runs.", "check_against_measurements": {"summary": "No measurement of wetting was found for these crystals, so the values are unchecked. On insulating oxides and halides, the same method's changes were 0.73 J/m² off, against 0.84 for predicting none.", "properties": {}}, "caution": "Some of these results are doubtful; see the notes after them.", "work_of_adhesion_J_per_m2": 1.86, "work_to_part_J_per_m2": 1.86, "work_to_part_before_sides_relax_J_per_m2": 2.19, "work_to_part_by_PET_MAD_J_per_m2": 1.3, "given_back_as_sides_relax_J_per_m2": {"film": 0.27, "ceramic": 0.05}, "contact_angle_degrees": 70, "metal_surface_energy_J_per_m2": 1.39, "ceramic_surface_energy_mean_of_both_faces_J_per_m2": 2.42, "first_layer_above_highest_ceramic_atom_angstrom": 2.15, "first_layer_to_nearest_ceramic_atom": {"Au–Co": {"least_angstrom": 2.48, "mean_angstrom": 3.18, "film_atoms": 10, "film_atoms_near_the_least": 4, "near_means_within_angstrom": 0.35}, "Au–Pt": {"least_angstrom": 2.59, "mean_angstrom": 3.33, "film_atoms": 10, "film_atoms_near_the_least": 5, "near_means_within_angstrom": 0.35}, "Au–O": {"least_angstrom": 2.48, "mean_angstrom": 2.94, "film_atoms": 10, "film_atoms_near_the_least": 4, "near_means_within_angstrom": 0.35}}, "in_the_top_angstrom_of_a_cell_of_the_bare_face": "2 O, 1 Co and 1 Pt", "area_angstrom2": 86.5, "film_principal_strains": [0.0436, -0.014], "angle_as_laid_between_film_shortest_in_plane_bond_and_face_shortest_repeat_degrees": 0.0, "k_mesh": [4, 2, 1], "crystals": ["PtCoO₂ is indexed in R-3m, with a = 2.811 Å, c = 17.763 Å, as DFT relaxed it. It started from the Materials Project's entry mp-19210, which PET-MAD relaxed first."], "structure_relaxed_by_PET_MAD": {"cell_angstrom": [[3.246, 5.921, 0.0], [-11.362, 5.921, 0.0], [0.0, 0.0, 26.477]], "elements": ["Co", "Co", "Co", "Pt", "Pt", "Pt", "O", "O", "O", "O", "O", "O", "Co", "Co", "Co", "Pt", "Pt", "Pt", "O", "O", "O", "O", "O", "O", "Co", "Co", "Co", "Pt", "Pt", "Pt", "O", "O", "O", "O", "O", "O", "Co", "Co", "Co", "Pt", "Pt", "Pt", "O", "O", "O", "O", "O", "O", "Co", "Co", "Co", "Pt", "Pt", "Pt", "O", "O", "O", "O", "O", "O", "Co", "Co", "Co", "Pt", "Pt", "Pt", "O", "O", "O", "O", "O", "O", "Au", "Au", "Au", "Au", "Au", "Au", "Au", "Au", "Au", "Au", "Au", "Au", "Au", "Au", "Au", "Au", "Au", "Au", "Au", "Au", "Au", "Au", "Au", "Au", "Au", "Au", "Au", "Au", "Au", "Au", "Au", "Au", "Au", "Au", "Au", "Au", "Au", "Au", "Au", "Au"], "positions_angstrom": [[-7.302, 8.886, 5.564], [-0.81, 2.964, 5.564], [-5.679, 2.964, 5.564], [-4.056, 5.925, 5.669], [-8.925, 5.925, 5.669], [0.814, 5.925, 5.669], [-5.74, 9.876, 5.501], [0.752, 3.955, 5.501], [-4.117, 3.955, 5.501], [-3.996, 7.896, 5.5], [-8.865, 7.896, 5.5], [-2.372, 1.975, 5.5], [-4.868, 8.884, 6.836], [1.624, 2.963, 6.836], [-3.245, 2.963, 6.836], [-6.491, 5.923, 6.892], [-11.36, 5.923, 6.892], [-1.622, 5.923, 6.892], [-6.506, 3.935, 6.9], [-8.13, 9.856, 6.9], [-1.637, 3.935, 6.9], [-6.477, 7.911, 6.898], [0.016, 1.99, 6.898], [-1.607, 7.911, 6.898], [-7.304, 8.882, 8.314], [-0.812, 2.96, 8.314], [-5.681, 2.96, 8.314], [-4.058, 5.921, 8.314], [-8.927, 5.921, 8.314], [0.812, 5.921, 8.314], [-5.681, 9.848, 8.314], [0.812, 3.927, 8.314], [-4.058, 3.927, 8.314], [-4.058, 7.915, 8.314], [-8.927, 7.915, 8.314], [-2.435, 1.994, 8.314], [-4.871, 8.881, 9.718], [1.622, 2.96, 9.717], [-3.246, 2.959, 9.716], [-6.496, 5.92, 9.7], [0.001, -0.001, 9.712], [-1.629, 5.921, 9.71], [-6.492, 3.919, 9.718], [-8.11, 9.838, 9.721], [-1.619, 3.918, 9.722], [-6.495, 7.922, 9.718], [-0.004, 2.002, 9.722], [-1.627, 7.923, 9.718], [-7.307, 8.883, 11.175], [-0.813, 2.961, 11.174], [-5.681, 2.959, 11.172], [-4.066, 5.923, 11.109], [-8.927, 5.919, 11.115], [0.808, 5.922, 11.112], [-5.697, 9.845, 11.136], [0.795, 3.93, 11.138], [-4.073, 3.929, 11.121], [-4.045, 7.919, 11.134], [-8.914, 7.913, 11.126], [-2.421, 1.994, 11.139], [-4.868, 8.879, 12.531], [1.621, 2.934, 12.512], [-3.243, 2.996, 12.514], [-6.498, 5.92, 12.424], [-0.023, -0.005, 12.441], [-1.608, 5.929, 12.436], [-6.536, 3.943, 12.499], [-8.168, 9.863, 12.487], [-1.642, 3.946, 12.521], [-6.454, 7.9, 12.514], [0.016, 1.98, 12.526], [-1.57, 7.903, 12.486], [-8.982, 14.732, 14.768], [-9.196, 11.749, 14.867], [-5.993, 14.678, 14.96], [-11.945, 14.82, 14.957], [-8.765, 17.731, 14.895], [-14.622, 17.689, 15.052], [-14.846, 14.523, 14.791], [-12.005, 17.634, 14.006], [-17.231, 17.824, 14.017], [-14.447, 20.915, 14.769], [-7.443, 16.195, 16.904], [-7.572, 13.202, 16.781], [-7.728, 10.327, 16.869], [-10.355, 16.26, 16.796], [-10.485, 13.281, 16.902], [-13.068, 19.192, 16.829], [-13.264, 16.222, 16.944], [-13.454, 13.23, 16.879], [-16.025, 19.172, 16.926], [-16.236, 16.22, 16.821], [-8.966, 14.738, 18.927], [-9.129, 11.777, 18.927], [-6.045, 14.738, 18.927], [-11.888, 14.738, 18.927], [-8.804, 17.698, 18.927], [-14.647, 17.698, 18.927], [-14.81, 14.738, 18.927], [-11.726, 17.698, 18.927], [-17.569, 17.698, 18.927], [-14.485, 20.659, 18.927], [-7.424, 16.218, 20.977], [-7.587, 13.257, 20.977], [-7.749, 10.297, 20.977], [-10.346, 16.218, 20.977], [-10.508, 13.257, 20.977], [-13.105, 19.178, 20.977], [-13.268, 16.218, 20.977], [-13.43, 13.257, 20.977], [-16.027, 19.178, 20.977], [-16.189, 16.218, 20.977]]}, "structure_relaxed_by_DFT": {"cell_angstrom": [[3.246, 5.921, 0.0], [-11.362, 5.921, 0.0], [0.0, 0.0, 26.477]], "elements": ["Co", "Co", "Co", "Pt", "Pt", "Pt", "O", "O", "O", "O", "O", "O", "Co", "Co", "Co", "Pt", "Pt", "Pt", "O", "O", "O", "O", "O", "O", "Co", "Co", "Co", "Pt", "Pt", "Pt", "O", "O", "O", "O", "O", "O", "Co", "Co", "Co", "Pt", "Pt", "Pt", "O", "O", "O", "O", "O", "O", "Co", "Co", "Co", "Pt", "Pt", "Pt", "O", "O", "O", "O", "O", "O", "Co", "Co", "Co", "Pt", "Pt", "Pt", "O", "O", "O", "O", "O", "O", "Au", "Au", "Au", "Au", "Au", "Au", "Au", "Au", "Au", "Au", "Au", "Au", "Au", "Au", "Au", "Au", "Au", "Au", "Au", "Au", "Au", "Au", "Au", "Au", "Au", "Au", "Au", "Au", "Au", "Au", "Au", "Au", "Au", "Au", "Au", "Au", "Au", "Au", "Au", "Au"], "positions_angstrom": [[-7.302, 8.886, 5.564], [-0.81, 2.964, 5.564], [-5.679, 2.964, 5.564], [-4.056, 5.925, 5.669], [-8.925, 5.925, 5.669], [0.814, 5.925, 5.669], [-5.74, 9.876, 5.501], [0.752, 3.955, 5.501], [-4.117, 3.955, 5.501], [-3.996, 7.896, 5.5], [-8.865, 7.896, 5.5], [-2.372, 1.975, 5.5], [-4.868, 8.884, 6.836], [1.624, 2.963, 6.836], [-3.245, 2.963, 6.836], [-6.491, 5.923, 6.892], [-11.36, 5.923, 6.892], [-1.622, 5.923, 6.892], [-6.506, 3.935, 6.9], [-8.13, 9.856, 6.9], [-1.637, 3.935, 6.9], [-6.477, 7.911, 6.898], [0.016, 1.99, 6.898], [-1.607, 7.911, 6.898], [-7.304, 8.882, 8.314], [-0.812, 2.96, 8.314], [-5.681, 2.96, 8.314], [-4.058, 5.921, 8.314], [-8.927, 5.921, 8.314], [0.812, 5.921, 8.314], [-5.681, 9.848, 8.314], [0.812, 3.927, 8.314], [-4.058, 3.927, 8.314], [-4.058, 7.915, 8.314], [-8.927, 7.915, 8.314], [-2.435, 1.994, 8.314], [-4.87, 8.881, 9.712], [1.622, 2.961, 9.71], [-3.247, 2.959, 9.71], [-6.494, 5.92, 9.684], [0.001, -0.001, 9.695], [-1.626, 5.922, 9.693], [-6.495, 3.924, 9.712], [-8.116, 9.844, 9.714], [-1.625, 3.924, 9.712], [-6.492, 7.916, 9.712], [0.0, 1.995, 9.712], [-1.625, 7.918, 9.713], [-7.308, 8.882, 11.164], [-0.813, 2.961, 11.159], [-5.681, 2.959, 11.164], [-4.064, 5.922, 11.114], [-8.928, 5.92, 11.116], [0.81, 5.922, 11.12], [-5.694, 9.848, 11.119], [0.798, 3.933, 11.118], [-4.068, 3.929, 11.113], [-4.05, 7.916, 11.123], [-8.922, 7.914, 11.119], [-2.425, 1.99, 11.122], [-4.87, 8.883, 12.512], [1.619, 2.951, 12.495], [-3.243, 2.983, 12.495], [-6.495, 5.918, 12.388], [-0.012, -0.005, 12.407], [-1.616, 5.926, 12.399], [-6.529, 3.936, 12.494], [-8.156, 9.856, 12.482], [-1.645, 3.938, 12.495], [-6.46, 7.906, 12.5], [0.017, 1.988, 12.504], [-1.583, 7.908, 12.484], [-8.98, 14.726, 14.708], [-9.203, 11.729, 14.808], [-6.012, 14.661, 14.927], [-11.925, 14.818, 14.922], [-8.759, 17.748, 14.836], [-14.621, 17.707, 14.981], [-14.825, 14.513, 14.706], [-11.972, 17.625, 14.043], [-17.255, 17.81, 14.042], [-14.475, 20.907, 14.691], [-7.45, 16.196, 16.802], [-7.585, 13.187, 16.706], [-7.728, 10.322, 16.778], [-10.352, 16.277, 16.709], [-10.483, 13.279, 16.803], [-13.065, 19.204, 16.728], [-13.272, 16.233, 16.842], [-13.457, 13.236, 16.788], [-16.025, 19.16, 16.837], [-16.235, 16.213, 16.705], [-8.966, 14.74, 18.777], [-9.129, 11.779, 18.777], [-6.045, 14.74, 18.777], [-11.888, 14.74, 18.777], [-8.804, 17.7, 18.777], [-14.647, 17.7, 18.777], [-14.81, 14.74, 18.777], [-11.726, 17.7, 18.777], [-17.569, 17.7, 18.777], [-14.485, 20.661, 18.777], [-7.424, 16.22, 20.827], [-7.587, 13.259, 20.827], [-7.749, 10.299, 20.827], [-10.346, 16.22, 20.827], [-10.508, 13.259, 20.827], [-13.105, 19.18, 20.827], [-13.268, 16.22, 20.827], [-13.43, 13.259, 20.827], [-16.027, 19.18, 20.827], [-16.189, 16.22, 20.827]]}, "notes_on_the_results": {"known_limit": "There is no Hubbard U, and no spin unless the metal is a magnet, so the oxide's metal ions at the cut face may be poorly described. "}, "run_times": ["search of a film's placings with PET-MAD (112 atoms): 45 s on 16 vCPUs (Intel Xeon).", "r²SCAN+rVV10 relaxation of a slab, 5 runs (40 to 112 atoms): 53 to 431 s each on 16 vCPUs (AMD EPYC)."]}